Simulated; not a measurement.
{"series": "Oxygen vacancies in amorphous In–Ga–Zn oxide (In:Ga:Zn = 4:2:3)", "what_changes": "the site, named by the metals about the O that was taken out", "about": "These values are gathered from the members' own records, and the series may have further members that aren't given here. A pair of members is compared in the methods that have both. The methods disagree on it if two put it in opposite orders, each by more than any stated margin, and it's otherwise too close to tell if one is within that margin. Signs are counted likewise. A percentage is null where the mean size is within the margin. Agreement between methods doesn't show that they're right.", "quantities": [{"quantity": "the level (+2/0) from the conduction edge, in eV"}, {"quantity": "the level (+2/0) from the conduction edge once each charge has made the most downhill of its lowest few hops, if any, in eV"}, {"quantity": "the level (+2/0) from the conduction edge with both charges at the chosen site, before any settling elsewhere, in eV"}, {"quantity": "the formation energy at charge +2, in eV", "methods_and_checks": ["Plane-wave PAW DFT, in periodic amorphous cells of about 72 metal atoms that a learned potential quenched and r²SCAN relaxed. r²SCAN found the structures, and the hybrids are single points there. DD-PBE0 has 1/ε∞ of exact exchange, and HISS is a double range-separated hybrid. \"HSE06, relaxed\" is no single point, but has each structure converged again in HSE06. At each charge DFT relaxed starting structures about the site, and for a full shell that stayed there a learned potential proposed more. The lowest form at the site was taken, which needn't be the lowest in the cell. Where hops were searched, it then settled, step by step, into any lower minimum that it reaches with its electrons kept, either over less than 0.2 eV or, if that minimum is no hop away, by a way no higher than its lowest hop. Values are for the settled form unless they say otherwise. A vacancy lies at that O site of the perfect film which is left over when all O are matched to those by the least movement, so it can move while trapped electrons stay on some of the same metals. An ionised one often settles at another site, and its main level then includes that move. Annealing, which wasn't done, would let an ionised one find lower sites and the glass close up further about it, and so raise its levels. A formation energy has the Fermi level at the conduction edge, counts O from ½O₂ and H from ½H₂ at rest, and has Kumagai and Oba's correction for a charge's images. A level (q/q′) is the Fermi level at which those charges tie. Levels are counted from the same method's conduction edge in the perfect cell, with its atoms at rest, so a negative one is in the gap and a positive one in the band. A site that has no such form, as one that traps nothing, has no value. From each method's conduction edge, 29 levels lay on average 0.57 eV higher in r²SCAN than in the RPA with G₀W₀'s edge, and 0.40 higher in HSE06 (19 and 14% of G₀W₀'s gap). DD-PBE0's and HISS's differed from the RPA's by 2 and 5% of it (root mean squares), though their gaps are 17% wider. In a larger sample r²SCAN's offset from the RPA was about 60% greater in Ga₂O₃ than in In-rich films, and HSE06's 35% (from seven and eight levels), so both probably understate a fall in levels with Ga. Shallow forms may ionise in a larger cell, and are commonest in films with little Ga. We found no measured thermodynamic level or formation energy of this defect in an amorphous film, so those and their trends with composition are unchecked. In crystalline ZnO, each method makes the vacancy deep, with no stable +1 charge, as is observed. Its filled level's depth there was 32% (1.0 eV) less than its absorption peak's energy in HSE06, which misses our bar of 0.8 eV, and 9 to 11% less in DD-PBE0 and HISS. With no bar set, 53 neutral vacancies' filled levels in amorphous InGaZnO₄ were compared with the mean optical depths of states in two sorts of transistor, which were put down to vacancies only by comparison with DFT. On average HSE06's were 17 and 31% too shallow, DD-PBE0's 36 and 13% too deep, and HISS's within 15%. HSE06's gap of amorphous InGaZnO₄ is 21% under measured ones, and DD-PBE0's and HISS's are 8 to 9% over."], "members": [{"member": "cell 1, site 120 (InGaZn)", "note": "Its own metals are InGa2Zn.", "r²SCAN": 2.76, "HSE06": 3.14, "DD-PBE0": 3.92, "HISS": 4.37}, {"member": "cell 1, site 121 (In2Ga2)", "note": "Its own metals are InGaZn.", "r²SCAN": 2.45, "HSE06": 2.66, "DD-PBE0": 3.43, "HISS": 3.79, "HSE06, relaxed": 2.69}, {"member": "cell 1, site 167 (In2Ga)", "note": "Its own metals are In2GaZn.", "r²SCAN": 2.57, "HSE06": 2.66, "DD-PBE0": 3.41, "HISS": 3.61, "HSE06, relaxed": 2.7}, {"member": "cell 1, site 87 (InGa2)", "note": "Its own metals are In3Ga.", "r²SCAN": 3.46, "HSE06": 3.53, "DD-PBE0": 4.28, "HISS": 4.56, "HSE06, relaxed": 3.57}, {"member": "cell 2, site 107 (InGaZn2)", "r²SCAN": 3.98, "HSE06": 4.4, "DD-PBE0": 5.18, "HISS": 5.69, "HSE06, relaxed": 4.47}, {"member": "cell 2, site 113 (In3)", "r²SCAN": 3.24, "HSE06": 3.52, "DD-PBE0": 4.31, "HISS": 4.81, "HSE06, relaxed": 3.58}, {"member": "cell 2, site 73 (In2Zn2)", "r²SCAN": 3.6, "HSE06": 3.78, "DD-PBE0": 4.54, "HISS": 4.85, "HSE06, relaxed": 3.82}, {"member": "cell 2, site 78 (In4)", "note": "Its own metals are In2GaZn.", "r²SCAN": 2.36, "HSE06": 2.53, "DD-PBE0": 3.29, "HISS": 3.46, "HSE06, relaxed": 2.55}, {"member": "cell 3, site 123 (In2Zn2)", "note": "Its own metals are In2GaZn.", "r²SCAN": 2.45, "HSE06": 2.49, "DD-PBE0": 3.24, "HISS": 3.37, "HSE06, relaxed": 2.51}, {"member": "cell 3, site 147 (InGaZn)", "r²SCAN": 3.66, "HSE06": 3.9, "DD-PBE0": 4.67, "HISS": 5.01, "HSE06, relaxed": 3.95}, {"member": "cell 3, site 149 (In3Zn)", "note": "Its own metals are In2Zn. Its defect led to a lower form of the cell.", "r²SCAN": 3.01, "HSE06": 3.03, "DD-PBE0": 3.78, "HISS": 3.91, "HSE06, relaxed": 3.1}, {"member": "cell 3, site 76 (In4)", "note": "Its defect led to a lower form of the cell.", "r²SCAN": 2.53, "HSE06": 2.61, "DD-PBE0": 3.37, "HISS": 3.58, "HSE06, relaxed": 2.72}, {"member": "cell 4, site 127 (In3Zn)", "note": "Its own metals are In2Ga2.", "r²SCAN": 2.14, "HSE06": 2.21, "DD-PBE0": 2.96, "HISS": 3.14, "HSE06, relaxed": 2.25}, {"member": "cell 4, site 132 (In3Zn)", "note": "Its own metals are In2Zn2.", "r²SCAN": 2.55, "HSE06": 2.67, "DD-PBE0": 3.43, "HISS": 3.69, "HSE06, relaxed": 2.71}, {"member": "cell 4, site 166 (In2GaZn)", "r²SCAN": 2.17, "HSE06": 2.3, "DD-PBE0": 3.08, "HISS": 3.41}, {"member": "cell 4, site 80 (In3Zn)", "note": "Its own metals are InGaZn.", "r²SCAN": 2.11, "HSE06": 2.28, "DD-PBE0": 3.05, "HISS": 3.36, "HSE06, relaxed": 2.33}, {"member": "cell 5, site 151 (In2Zn)", "note": "Its own metals are GaZn2.", "r²SCAN": 1.97, "HSE06": 2.08, "DD-PBE0": 2.83, "HISS": 3.0, "HSE06, relaxed": 2.14}, {"member": "cell 5, site 72 (In3)", "note": "Its own metals are In4.", "r²SCAN": 1.82, "HSE06": 1.89, "DD-PBE0": 2.65, "HISS": 2.87, "HSE06, relaxed": 1.95}, {"member": "cell 5, site 95 (In2Zn2)", "note": "Its own metals are GaZn2.", "r²SCAN": 1.97, "HSE06": 2.08, "DD-PBE0": 2.83, "HISS": 3.01, "HSE06, relaxed": 2.14}, {"member": "cell 5, site 96 (In2Ga)", "r²SCAN": 3.2, "HSE06": 3.43, "DD-PBE0": 4.22, "HISS": 4.62, "HSE06, relaxed": 3.48}, {"member": "cell 6, site 136 (InGaZn)", "r²SCAN": 4.19, "HSE06": 4.41, "DD-PBE0": 5.19, "HISS": 5.56, "HSE06, relaxed": 4.47}, {"member": "cell 6, site 152 (InGaZn2)", "r²SCAN": 2.91, "HSE06": 3.16, "DD-PBE0": 3.92, "HISS": 4.24, "HSE06, relaxed": 3.28}, {"member": "cell 6, site 86 (InGaZn)", "note": "Its own metals are In2GaZn.", "r²SCAN": 3.06, "HSE06": 3.24, "DD-PBE0": 4.0, "HISS": 4.23, "HSE06, relaxed": 3.37}, {"member": "cell 6, site 97 (InGaZn)", "r²SCAN": 2.84, "HSE06": 3.1, "DD-PBE0": 3.86, "HISS": 4.07, "HSE06, relaxed": 3.21}], "agreement": {"margin": 0.05, "all methods": {"on_each_member's_sign": {"agree": 24, "disagree": 0}, "on_each_pair's_order": {"agree": 248, "disagree": 13, "too_close_to_tell": 15}}, "HSE06 against r²SCAN": {"on_each_member's_sign": {"agree": 24, "disagree": 0}, "on_each_pair's_order": {"agree": 255, "disagree": 3, "too_close_to_tell": 18}, "mean_difference": 0.171, "mean_absolute_difference_as_percent_of_the_mean_size": 6.1, "mean_absolute_difference_in_changes_between_members_as_percent_of_their_mean_size": 15.3}, "DD-PBE0 against r²SCAN": {"on_each_member's_sign": {"agree": 24, "disagree": 0}, "on_each_pair's_order": {"agree": 255, "disagree": 5, "too_close_to_tell": 16}, "mean_difference": 0.935, "mean_absolute_difference_as_percent_of_the_mean_size": 33.5, "mean_absolute_difference_in_changes_between_members_as_percent_of_their_mean_size": 16.8}, "HISS against r²SCAN": {"on_each_member's_sign": {"agree": 24, "disagree": 0}, "on_each_pair's_order": {"agree": 248, "disagree": 13, "too_close_to_tell": 15}, "mean_difference": 1.22, "mean_absolute_difference_as_percent_of_the_mean_size": 43.6, "mean_absolute_difference_in_changes_between_members_as_percent_of_their_mean_size": 32.2}, "HSE06, relaxed against r²SCAN": {"on_each_member's_sign": {"agree": 22, "disagree": 0}, "on_each_pair's_order": {"agree": 215, "disagree": 2, "too_close_to_tell": 14}, "mean_difference": 0.224, "mean_absolute_difference_as_percent_of_the_mean_size": 7.9, "mean_absolute_difference_in_changes_between_members_as_percent_of_their_mean_size": 15.9}}}, {"quantity": "the formation energy at charge 0, in eV", "methods_and_checks": ["Plane-wave PAW DFT, in periodic amorphous cells of about 72 metal atoms that a learned potential quenched and r²SCAN relaxed. r²SCAN found the structures, and the hybrids are single points there. DD-PBE0 has 1/ε∞ of exact exchange, and HISS is a double range-separated hybrid. \"HSE06, relaxed\" is no single point, but has each structure converged again in HSE06. At each charge DFT relaxed starting structures about the site, and for a full shell that stayed there a learned potential proposed more. The lowest form at the site was taken, which needn't be the lowest in the cell. Where hops were searched, it then settled, step by step, into any lower minimum that it reaches with its electrons kept, either over less than 0.2 eV or, if that minimum is no hop away, by a way no higher than its lowest hop. Values are for the settled form unless they say otherwise. A vacancy lies at that O site of the perfect film which is left over when all O are matched to those by the least movement, so it can move while trapped electrons stay on some of the same metals. An ionised one often settles at another site, and its main level then includes that move. Annealing, which wasn't done, would let an ionised one find lower sites and the glass close up further about it, and so raise its levels. A formation energy has the Fermi level at the conduction edge, counts O from ½O₂ and H from ½H₂ at rest, and has Kumagai and Oba's correction for a charge's images. A level (q/q′) is the Fermi level at which those charges tie. Levels are counted from the same method's conduction edge in the perfect cell, with its atoms at rest, so a negative one is in the gap and a positive one in the band. A site that has no such form, as one that traps nothing, has no value. From each method's conduction edge, 29 levels lay on average 0.57 eV higher in r²SCAN than in the RPA with G₀W₀'s edge, and 0.40 higher in HSE06 (19 and 14% of G₀W₀'s gap). DD-PBE0's and HISS's differed from the RPA's by 2 and 5% of it (root mean squares), though their gaps are 17% wider. In a larger sample r²SCAN's offset from the RPA was about 60% greater in Ga₂O₃ than in In-rich films, and HSE06's 35% (from seven and eight levels), so both probably understate a fall in levels with Ga. Shallow forms may ionise in a larger cell, and are commonest in films with little Ga. We found no measured thermodynamic level or formation energy of this defect in an amorphous film, so those and their trends with composition are unchecked. In crystalline ZnO, each method makes the vacancy deep, with no stable +1 charge, as is observed. Its filled level's depth there was 32% (1.0 eV) less than its absorption peak's energy in HSE06, which misses our bar of 0.8 eV, and 9 to 11% less in DD-PBE0 and HISS. With no bar set, 53 neutral vacancies' filled levels in amorphous InGaZnO₄ were compared with the mean optical depths of states in two sorts of transistor, which were put down to vacancies only by comparison with DFT. On average HSE06's were 17 and 31% too shallow, DD-PBE0's 36 and 13% too deep, and HISS's within 15%. HSE06's gap of amorphous InGaZnO₄ is 21% under measured ones, and DD-PBE0's and HISS's are 8 to 9% over."], "members": [{"member": "cell 1, site 120 (InGaZn)", "r²SCAN": 3.57, "HSE06": 3.45, "DD-PBE0": 3.51, "HISS": 4.0, "HSE06, relaxed": 3.44}, {"member": "cell 1, site 121 (In2Ga2)", "note": "Its trapped form is shallow in r²SCAN.", "r²SCAN": 4.1, "HSE06": 3.98, "DD-PBE0": 4.05, "HISS": 4.59, "HSE06, relaxed": 3.97}, {"member": "cell 1, site 167 (In2Ga)", "r²SCAN": 3.77, "HSE06": 3.53, "DD-PBE0": 3.57, "HISS": 3.98, "HSE06, relaxed": 3.53}, {"member": "cell 1, site 87 (InGa2)", "r²SCAN": 3.68, "HSE06": 3.49, "DD-PBE0": 3.54, "HISS": 4.0, "HSE06, relaxed": 3.48}, {"member": "cell 2, site 107 (InGaZn2)", "r²SCAN": 4.11, "HSE06": 3.97, "DD-PBE0": 4.01, "HISS": 4.38, "HSE06, relaxed": 3.95}, {"member": "cell 2, site 113 (In3)", "r²SCAN": 3.29, "HSE06": 3.08, "DD-PBE0": 3.13, "HISS": 3.49, "HSE06, relaxed": 3.07}, {"member": "cell 2, site 73 (In2Zn2)", "r²SCAN": 3.55, "HSE06": 3.33, "DD-PBE0": 3.38, "HISS": 3.81, "HSE06, relaxed": 3.32}, {"member": "cell 2, site 78 (In4)", "r²SCAN": 3.73, "HSE06": 3.38, "DD-PBE0": 3.42, "HISS": 3.72, "HSE06, relaxed": 3.38}, {"member": "cell 3, site 123 (In2Zn2)", "note": "Its trapped form is shallow in r²SCAN.", "r²SCAN": 3.67, "HSE06": 3.55, "DD-PBE0": 3.64, "HISS": 4.28, "HSE06, relaxed": 3.52}, {"member": "cell 3, site 147 (InGaZn)", "r²SCAN": 3.95, "HSE06": 3.82, "DD-PBE0": 3.87, "HISS": 4.3, "HSE06, relaxed": 3.81}, {"member": "cell 3, site 149 (In3Zn)", "note": "Its defect led to a lower form of the cell.", "r²SCAN": 3.34, "HSE06": 3.09, "DD-PBE0": 3.14, "HISS": 3.49, "HSE06, relaxed": 3.11}, {"member": "cell 4, site 127 (In3Zn)", "note": "Its trapped form is shallow in r²SCAN.", "r²SCAN": 3.78, "HSE06": 3.6, "DD-PBE0": 3.68, "HISS": 4.14, "HSE06, relaxed": 3.57}, {"member": "cell 4, site 132 (In3Zn)", "note": "Its trapped form is shallow in r²SCAN.", "r²SCAN": 3.39, "HSE06": 3.15, "DD-PBE0": 3.21, "HISS": 3.63, "HSE06, relaxed": 3.14}, {"member": "cell 4, site 166 (In2GaZn)", "note": "Its trapped form is shallow in r²SCAN.", "r²SCAN": 3.68, "HSE06": 3.54, "DD-PBE0": 3.63, "HISS": 4.16, "HSE06, relaxed": 3.47}, {"member": "cell 4, site 80 (In3Zn)", "r²SCAN": 3.69, "HSE06": 3.38, "DD-PBE0": 3.43, "HISS": 3.81, "HSE06, relaxed": 3.37}, {"member": "cell 5, site 151 (In2Zn)", "r²SCAN": 3.11, "HSE06": 2.93, "DD-PBE0": 2.98, "HISS": 3.39, "HSE06, relaxed": 2.92}, {"member": "cell 5, site 72 (In3)", "r²SCAN": 3.09, "HSE06": 2.79, "DD-PBE0": 2.83, "HISS": 3.14, "HSE06, relaxed": 2.79}, {"member": "cell 5, site 95 (In2Zn2)", "r²SCAN": 4.02, "HSE06": 3.8, "DD-PBE0": 3.85, "HISS": 4.28, "HSE06, relaxed": 3.79}, {"member": "cell 5, site 96 (In2Ga)", "r²SCAN": 3.81, "HSE06": 3.54, "DD-PBE0": 3.59, "HISS": 3.96, "HSE06, relaxed": 3.52}, {"member": "cell 6, site 136 (InGaZn)", "r²SCAN": 3.32, "HSE06": 3.21, "DD-PBE0": 3.26, "HISS": 3.71, "HSE06, relaxed": 3.23}, {"member": "cell 6, site 152 (InGaZn2)", "r²SCAN": 3.79, "HSE06": 3.64, "DD-PBE0": 3.69, "HISS": 4.12, "HSE06, relaxed": 3.62}, {"member": "cell 6, site 86 (InGaZn)", "r²SCAN": 3.98, "HSE06": 3.88, "DD-PBE0": 3.93, "HISS": 4.36, "HSE06, relaxed": 3.86}, {"member": "cell 6, site 97 (InGaZn)", "r²SCAN": 3.31, "HSE06": 3.01, "DD-PBE0": 3.05, "HISS": 3.38, "HSE06, relaxed": 2.99}], "agreement": {"margin": 0.05, "all methods": {"on_each_member's_sign": {"agree": 23, "disagree": 0}, "on_each_pair's_order": {"agree": 198, "disagree": 11, "too_close_to_tell": 44}}, "HSE06 against r²SCAN": {"on_each_member's_sign": {"agree": 23, "disagree": 0}, "on_each_pair's_order": {"agree": 209, "disagree": 4, "too_close_to_tell": 40}, "mean_difference": -0.2, "mean_absolute_difference_as_percent_of_the_mean_size": 5.5, "mean_absolute_difference_in_changes_between_members_as_percent_of_their_mean_size": 24.6}, "DD-PBE0 against r²SCAN": {"on_each_member's_sign": {"agree": 23, "disagree": 0}, "on_each_pair's_order": {"agree": 207, "disagree": 5, "too_close_to_tell": 41}, "mean_difference": -0.145, "mean_absolute_difference_as_percent_of_the_mean_size": 4.0, "mean_absolute_difference_in_changes_between_members_as_percent_of_their_mean_size": 27.3}, "HISS against r²SCAN": {"on_each_member's_sign": {"agree": 23, "disagree": 0}, "on_each_pair's_order": {"agree": 199, "disagree": 11, "too_close_to_tell": 43}, "mean_difference": 0.278, "mean_absolute_difference_as_percent_of_the_mean_size": 7.7, "mean_absolute_difference_in_changes_between_members_as_percent_of_their_mean_size": 50.6}, "HSE06, relaxed against r²SCAN": {"on_each_member's_sign": {"agree": 23, "disagree": 0}, "on_each_pair's_order": {"agree": 210, "disagree": 4, "too_close_to_tell": 39}, "mean_difference": -0.212, "mean_absolute_difference_as_percent_of_the_mean_size": 5.8, "mean_absolute_difference_in_changes_between_members_as_percent_of_their_mean_size": 23.7}}}, {"quantity": "the barrier of the lowest hop found at charge 0 (the vacancy moves), in eV", "methods_and_checks": ["Plane-wave PAW DFT, in periodic amorphous cells of about 72 metal atoms that a learned potential quenched and r²SCAN relaxed. r²SCAN found the structures, and the hybrids are single points there. DD-PBE0 has 1/ε∞ of exact exchange, and HISS is a double range-separated hybrid. \"HSE06, relaxed\" is no single point, but has each structure converged again in HSE06. At each charge DFT relaxed starting structures about the site, and for a full shell that stayed there a learned potential proposed more. The lowest form at the site was taken, which needn't be the lowest in the cell. Where hops were searched, it then settled, step by step, into any lower minimum that it reaches with its electrons kept, either over less than 0.2 eV or, if that minimum is no hop away, by a way no higher than its lowest hop. Values are for the settled form unless they say otherwise. A vacancy lies at that O site of the perfect film which is left over when all O are matched to those by the least movement, so it can move while trapped electrons stay on some of the same metals. An ionised one often settles at another site, and its main level then includes that move. Annealing, which wasn't done, would let an ionised one find lower sites and the glass close up further about it, and so raise its levels. A hop moves an O or H by over 1.5 Å to another site, or changes what an H is bonded to. It keeps any trapped electrons at every minimum and saddle on its way, and in r²SCAN has a barrier back of at least 0.15 eV. Its barrier is r²SCAN's highest saddle over the start, with no zero-point energy or correction for images. Where it has several, those within 0.1 eV of that one were tested too, and some lower ones, as where its prefactor is large. Its rate adds the waiting time over any of them that lengthens the wait by a quarter or more in some method. An untested one may still be the slowest. A rate is along that one way, and counts no time in any minimum but the start. A hop's end may fall further. A single hop may be undone, so these aren't the activation energies of diffusion. A hop is a site's lowest of its sort in r²SCAN, even where the defect would sooner ionise. A site has no value where none of that sort was converged, and may have none where its search suggests a lower one, so those that have one needn't be typical. Nor has it one in a method in which the hop is shallow, with a filled level at its start or a counted saddle over the conduction edge or within 0.3 eV of it. Against the RPA at the same structures, 36 barriers of defects with H were on average 12% lower in r²SCAN, and 7 to 8% in HSE06 and DD-PBE0, while HISS's scattered by 12%. For 24 of bare vacancies, the root mean square difference was 5% in HSE06 and DD-PBE0, 10% in r²SCAN and 14% in HISS. Converged again in cells eight times as large, in r²SCAN at the lower cutoff, 61 barriers moved by 0.10 eV (root mean square; 12% of their mean), and most where the defect rearranges the film widely. Nine more had saddles whose filled level lay over r²SCAN's conduction edge or within 0.3 eV of it, and at least four of those ionised. Even with their electrons kept at the defect, the nine fell by 25% on average (17% in HSE06 at those structures), and two by over 75%. We found no measured barrier or rate that is known to be this defect's, so these values are unchecked. Models of films' anneals and transistors' drift that were built on like calculations have missed their tests against measurements."], "members": [{"member": "cell 1, site 120 (InGaZn)", "HSE06": 0.89, "DD-PBE0": 0.92, "HISS": 1.01, "HSE06, relaxed": 0.88}, {"member": "cell 1, site 167 (In2Ga)", "note": "In r²SCAN it would probably ionise first.", "DD-PBE0": 1.54}, {"member": "cell 1, site 87 (InGa2)", "note": "In r²SCAN it would probably ionise first.", "HSE06": 1.68, "DD-PBE0": 1.69, "HISS": 1.68}, {"member": "cell 2, site 107 (InGaZn2)", "note": "In r²SCAN it would probably ionise first.", "DD-PBE0": 2.81, "HISS": 3.18, "HSE06, relaxed": 2.7}, {"member": "cell 2, site 113 (In3)", "note": "In r²SCAN it would probably ionise first.", "DD-PBE0": 1.7}, {"member": "cell 2, site 73 (In2Zn2)", "note": "In r²SCAN it would probably ionise first.", "DD-PBE0": 1.82}, {"member": "cell 3, site 123 (In2Zn2)", "note": "In r²SCAN it would probably ionise first.", "HSE06": 2.41, "DD-PBE0": 2.4, "HISS": 2.32}, {"member": "cell 3, site 147 (InGaZn)", "note": "In r²SCAN it would probably ionise first.", "DD-PBE0": 2.1}, {"member": "cell 3, site 149 (In3Zn)", "note": "Its defect led to a lower form of the cell. In r²SCAN it would probably ionise first.", "DD-PBE0": 2.02, "HISS": 2.37}, {"member": "cell 4, site 127 (In3Zn)", "note": "In r²SCAN it would probably ionise first.", "DD-PBE0": 1.57, "HISS": 1.79}, {"member": "cell 4, site 80 (In3Zn)", "note": "In r²SCAN it would probably ionise first.", "HSE06": 1.68, "DD-PBE0": 1.72, "HISS": 1.85, "HSE06, relaxed": 1.67}, {"member": "cell 5, site 151 (In2Zn)", "note": "In r²SCAN it would probably ionise first.", "DD-PBE0": 1.38, "HISS": 1.52}, {"member": "cell 5, site 72 (In3)", "note": "In r²SCAN it would probably ionise first.", "DD-PBE0": 1.36}, {"member": "cell 6, site 136 (InGaZn)", "note": "In r²SCAN it would probably ionise first.", "HSE06": 1.65, "DD-PBE0": 1.74, "HISS": 2.09, "HSE06, relaxed": 1.63}, {"member": "cell 6, site 152 (InGaZn2)", "note": "In r²SCAN it would probably ionise first.", "DD-PBE0": 1.61}, {"member": "cell 6, site 86 (InGaZn)", "note": "In r²SCAN it would probably ionise first.", "DD-PBE0": 1.98}, {"member": "cell 6, site 97 (InGaZn)", "note": "In r²SCAN it would probably ionise first.", "HSE06": 2.19, "DD-PBE0": 2.27, "HISS": 2.64, "HSE06, relaxed": 2.22}], "agreement": {"margin": 0.05, "all methods": {"on_each_member's_sign": {"agree": 10, "disagree": 0}, "on_each_pair's_order": {"agree": 39, "disagree": 2, "too_close_to_tell": 4}}, "HISS against DD-PBE0": {"on_each_member's_sign": {"agree": 10, "disagree": 0}, "on_each_pair's_order": {"agree": 39, "disagree": 2, "too_close_to_tell": 4}, "mean_difference": 0.193, "mean_absolute_difference_as_percent_of_the_mean_size": 11.4, "mean_absolute_difference_in_changes_between_members_as_percent_of_their_mean_size": 30.5}, "HSE06 against DD-PBE0": {"on_each_member's_sign": {"agree": 6, "disagree": 0}, "on_each_pair's_order": {"agree": 12, "disagree": 0, "too_close_to_tell": 3}, "mean_difference": -0.04, "mean_absolute_difference_as_percent_of_the_mean_size": 2.4, "mean_absolute_difference_in_changes_between_members_as_percent_of_their_mean_size": 7.9}, "HSE06, relaxed against DD-PBE0": {"on_each_member's_sign": {"agree": 5, "disagree": 0}, "on_each_pair's_order": {"agree": 9, "disagree": 0, "too_close_to_tell": 1}, "mean_difference": -0.072, "mean_absolute_difference_as_percent_of_the_mean_size": 3.8, "mean_absolute_difference_in_changes_between_members_as_percent_of_their_mean_size": 4.6}}}, {"quantity": "the barrier of the lowest hop found at charge +2 (the vacancy moves), in eV", "methods_and_checks": ["Plane-wave PAW DFT, in periodic amorphous cells of about 72 metal atoms that a learned potential quenched and r²SCAN relaxed. r²SCAN found the structures, and the hybrids are single points there. DD-PBE0 has 1/ε∞ of exact exchange, and HISS is a double range-separated hybrid. \"HSE06, relaxed\" is no single point, but has each structure converged again in HSE06. At each charge DFT relaxed starting structures about the site, and for a full shell that stayed there a learned potential proposed more. The lowest form at the site was taken, which needn't be the lowest in the cell. Where hops were searched, it then settled, step by step, into any lower minimum that it reaches with its electrons kept, either over less than 0.2 eV or, if that minimum is no hop away, by a way no higher than its lowest hop. Values are for the settled form unless they say otherwise. A vacancy lies at that O site of the perfect film which is left over when all O are matched to those by the least movement, so it can move while trapped electrons stay on some of the same metals. An ionised one often settles at another site, and its main level then includes that move. Annealing, which wasn't done, would let an ionised one find lower sites and the glass close up further about it, and so raise its levels. A hop moves an O or H by over 1.5 Å to another site, or changes what an H is bonded to. It keeps any trapped electrons at every minimum and saddle on its way, and in r²SCAN has a barrier back of at least 0.15 eV. Its barrier is r²SCAN's highest saddle over the start, with no zero-point energy or correction for images. Where it has several, those within 0.1 eV of that one were tested too, and some lower ones, as where its prefactor is large. Its rate adds the waiting time over any of them that lengthens the wait by a quarter or more in some method. An untested one may still be the slowest. A rate is along that one way, and counts no time in any minimum but the start. A hop's end may fall further. A single hop may be undone, so these aren't the activation energies of diffusion. A hop is a site's lowest of its sort in r²SCAN, even where the defect would sooner ionise. A site has no value where none of that sort was converged, and may have none where its search suggests a lower one, so those that have one needn't be typical. Nor has it one in a method in which the hop is shallow, with a filled level at its start or a counted saddle over the conduction edge or within 0.3 eV of it. Against the RPA at the same structures, 36 barriers of defects with H were on average 12% lower in r²SCAN, and 7 to 8% in HSE06 and DD-PBE0, while HISS's scattered by 12%. For 24 of bare vacancies, the root mean square difference was 5% in HSE06 and DD-PBE0, 10% in r²SCAN and 14% in HISS. Converged again in cells eight times as large, in r²SCAN at the lower cutoff, 61 barriers moved by 0.10 eV (root mean square; 12% of their mean), and most where the defect rearranges the film widely. Nine more had saddles whose filled level lay over r²SCAN's conduction edge or within 0.3 eV of it, and at least four of those ionised. Even with their electrons kept at the defect, the nine fell by 25% on average (17% in HSE06 at those structures), and two by over 75%. We found no measured barrier or rate that is known to be this defect's, so these values are unchecked. Models of films' anneals and transistors' drift that were built on like calculations have missed their tests against measurements."], "members": [{"member": "cell 1, site 121 (In2Ga2)", "note": "Its own metals are InGaZn.", "r²SCAN": 0.92, "HSE06": 0.9, "DD-PBE0": 0.9, "HISS": 0.91, "HSE06, relaxed": 0.91}, {"member": "cell 1, site 167 (In2Ga)", "note": "Its own metals are In2GaZn.", "r²SCAN": 0.45, "HSE06": 0.5, "DD-PBE0": 0.51, "HISS": 0.6, "HSE06, relaxed": 0.5}, {"member": "cell 1, site 87 (InGa2)", "note": "Its own metals are In3Ga.", "r²SCAN": 0.9, "HSE06": 0.95, "DD-PBE0": 0.95, "HISS": 0.95, "HSE06, relaxed": 0.95}, {"member": "cell 2, site 107 (InGaZn2)", "r²SCAN": 0.96, "HSE06": 0.89, "DD-PBE0": 0.9, "HISS": 0.86, "HSE06, relaxed": 0.88}, {"member": "cell 2, site 113 (In3)", "r²SCAN": 0.35, "HSE06": 0.31, "DD-PBE0": 0.32, "HISS": 0.34, "HSE06, relaxed": 0.32}, {"member": "cell 2, site 73 (In2Zn2)", "r²SCAN": 0.38, "HSE06": 0.45, "DD-PBE0": 0.45, "HISS": 0.46, "HSE06, relaxed": 0.46}, {"member": "cell 2, site 78 (In4)", "note": "Its own metals are In2GaZn.", "r²SCAN": 0.43, "HSE06": 0.53, "DD-PBE0": 0.55, "HISS": 0.67, "HSE06, relaxed": 0.54}, {"member": "cell 3, site 123 (In2Zn2)", "note": "Its own metals are In2GaZn.", "r²SCAN": 0.2, "HSE06": 0.29, "DD-PBE0": 0.31, "HISS": 0.44, "HSE06, relaxed": 0.31}, {"member": "cell 3, site 147 (InGaZn)", "r²SCAN": 0.28, "HSE06": 0.37, "DD-PBE0": 0.38, "HISS": 0.51, "HSE06, relaxed": 0.37}, {"member": "cell 3, site 149 (In3Zn)", "note": "Its own metals are In2Zn. Its defect led to a lower form of the cell.", "r²SCAN": 0.48, "HSE06": 0.57, "DD-PBE0": 0.59, "HISS": 0.71, "HSE06, relaxed": 0.56}, {"member": "cell 3, site 76 (In4)", "note": "Its defect led to a lower form of the cell.", "r²SCAN": 0.24, "HSE06": 0.25, "DD-PBE0": 0.25, "HISS": 0.17, "HSE06, relaxed": 0.25}, {"member": "cell 4, site 127 (In3Zn)", "note": "Its own metals are In2Ga2.", "r²SCAN": 0.36, "HSE06": 0.44, "DD-PBE0": 0.45, "HISS": 0.51, "HSE06, relaxed": 0.45}, {"member": "cell 4, site 132 (In3Zn)", "note": "Its own metals are In2Zn2.", "r²SCAN": 0.29, "HSE06": 0.32, "DD-PBE0": 0.32, "HISS": 0.34, "HSE06, relaxed": 0.33}, {"member": "cell 4, site 166 (In2GaZn)", "r²SCAN": 1.23, "HSE06": 1.27, "DD-PBE0": 1.26, "HISS": 1.2}, {"member": "cell 4, site 80 (In3Zn)", "note": "Its own metals are InGaZn.", "r²SCAN": 0.65, "HSE06": 0.63, "DD-PBE0": 0.63, "HISS": 0.6, "HSE06, relaxed": 0.63}, {"member": "cell 5, site 151 (In2Zn)", "note": "Its own metals are GaZn2.", "r²SCAN": 1.07, "HSE06": 1.08, "DD-PBE0": 1.09, "HISS": 1.14, "HSE06, relaxed": 1.07}, {"member": "cell 5, site 72 (In3)", "note": "Its own metals are In4.", "r²SCAN": 0.99, "HSE06": 1.05, "DD-PBE0": 1.04, "HISS": 1.04, "HSE06, relaxed": 1.04}, {"member": "cell 5, site 95 (In2Zn2)", "note": "Its own metals are GaZn2.", "r²SCAN": 1.07, "HSE06": 1.08, "DD-PBE0": 1.09, "HISS": 1.14, "HSE06, relaxed": 1.07}, {"member": "cell 5, site 96 (In2Ga)", "r²SCAN": 0.36, "HSE06": 0.26, "DD-PBE0": 0.25, "HISS": 0.17, "HSE06, relaxed": 0.25}, {"member": "cell 6, site 136 (InGaZn)", "r²SCAN": 0.71, "HSE06": 0.61, "DD-PBE0": 0.61, "HISS": 0.6, "HSE06, relaxed": 0.62}, {"member": "cell 6, site 152 (InGaZn2)", "r²SCAN": 0.45, "HSE06": 0.45, "DD-PBE0": 0.45, "HISS": 0.43, "HSE06, relaxed": 0.45}, {"member": "cell 6, site 86 (InGaZn)", "note": "Its own metals are In2GaZn.", "r²SCAN": 0.45, "HSE06": 0.41, "DD-PBE0": 0.42, "HISS": 0.43, "HSE06, relaxed": 0.41}, {"member": "cell 6, site 97 (InGaZn)", "r²SCAN": 0.48, "HSE06": 0.4, "DD-PBE0": 0.39, "HISS": 0.35, "HSE06, relaxed": 0.39}], "agreement": {"margin": 0.05, "all methods": {"on_each_member's_sign": {"agree": 23, "disagree": 0}, "on_each_pair's_order": {"agree": 186, "disagree": 19, "too_close_to_tell": 48}}, "HSE06 against r²SCAN": {"on_each_member's_sign": {"agree": 23, "disagree": 0}, "on_each_pair's_order": {"agree": 201, "disagree": 4, "too_close_to_tell": 48}, "mean_difference": 0.0135, "mean_absolute_difference_as_percent_of_the_mean_size": 9.1, "mean_absolute_difference_in_changes_between_members_as_percent_of_their_mean_size": 20.8}, "DD-PBE0 against r²SCAN": {"on_each_member's_sign": {"agree": 23, "disagree": 0}, "on_each_pair's_order": {"agree": 201, "disagree": 6, "too_close_to_tell": 46}, "mean_difference": 0.0178, "mean_absolute_difference_as_percent_of_the_mean_size": 9.7, "mean_absolute_difference_in_changes_between_members_as_percent_of_their_mean_size": 22.4}, "HISS against r²SCAN": {"on_each_member's_sign": {"agree": 23, "disagree": 0}, "on_each_pair's_order": {"agree": 190, "disagree": 19, "too_close_to_tell": 44}, "mean_difference": 0.0378, "mean_absolute_difference_as_percent_of_the_mean_size": 17.2, "mean_absolute_difference_in_changes_between_members_as_percent_of_their_mean_size": 40.7}, "HSE06, relaxed against r²SCAN": {"on_each_member's_sign": {"agree": 22, "disagree": 0}, "on_each_pair's_order": {"agree": 179, "disagree": 6, "too_close_to_tell": 46}, "mean_difference": 0.0132, "mean_absolute_difference_as_percent_of_the_mean_size": 9.9, "mean_absolute_difference_in_changes_between_members_as_percent_of_their_mean_size": 24.3}}}]}